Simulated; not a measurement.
{"formula": "IrSbTe", "space_group": "Pca2_1", "property": "Mössbauer parameters", "of": {"nucleus": "121Sb"}, "method": {"name": "r²SCAN", "program": "dft", "known_error": "In our tests its isomer shifts missed 16 measured ones by 0.5 mm/s on average, and its quadrupole couplings missed 83 measured ones of various elements, three of them Sb's, by 10% in the median."}, "notes": ["The parameters are for atoms at rest. Velocities are for the γ ray of 37.13 keV. The coupling is eQVzz, for the ground level's tabulated quadrupole moment Q of −543 mb (Stone, IAEA, INDC(NDS)-0833, 2021).", "The isomer shift is against InSb, from the density at the nucleus by a straight line that is fitted to the measured shifts of 16 sites. In our tests that line put InSb itself at +0.47 mm/s, and not at zero. How well it ranks similar crystals hasn't been tested.", "Spin–orbit coupling is left out, which can move the gradients at and beside Ir, Sb and Te. In our tests it moved some heavy elements' by next to nothing, and Bi's in Bi₂Se₃ by over half."], "caution": "The crystal's structure or ground state is in some doubt; see the notes after the results.", "values": {"sites": {"Sb": {"isomer_shift_mm_per_s": 0.32, "quadrupole_coupling_mm_per_s": -13.75, "Vzz_1e21_V_per_m2": 31.4, "asymmetry": 0.01, "Vzz_axis": "towards a neighbouring Te"}}}, "structure": {"cell": {"a": 6.447, "b": 6.456, "c": 6.443}, "sites": [["Ir", "4a", 0.0025, 0.2472, 0], ["Sb", "4a", 0.1284, 0.1204, 0.3706], ["Te", "4a", 0.1236, 0.6271, 0.1224]], "relaxed_in": "r²SCAN", "starting_structure": "a guess, made by putting other elements into another crystal's structure, and relaxing or resizing it with learned potentials"}, "ground_state": {"method": "r²SCAN", "program": "dft", "energy_above_hull_meV_per_atom": 0, "magnetic_order": "none"}, "notes_on_the_results": {"notes": ["By Löwdin's projections, Sb's valence shell holds 1.68 s and 3.23 p electrons, of which the p orbital along the axis of Vzz holds 0.88 electrons, and the two across it 1.17 each on average. These counts move charge from anions to cations, so they compare only between sites with like neighbours, and to about 0.03 electron. In our tests such counts followed large changes of a gradient, but not always those of about 10%. In a few test crystals an s electron was worth about −19 mm/s of shift, and a p electron +1.", "The remaining notes are on the crystal's structure and ground state.", "Without spin–orbit coupling, a narrow gap in r²SCAN of a compound of Sb, Te, Hg or Tl can be too wide as well as too narrow."]}, "run_times": {"this_property": ["r²SCAN single point with electric field gradients (12 atoms, 128 k-points): 39 s on 4 vCPUs (Intel Xeon).", "r²SCAN single point (12 atoms, 128 k-points): 60 s on 4 vCPUs (Intel Xeon).", "Together these used 6.6 vCPU-minutes."]}}